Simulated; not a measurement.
{"formula": "YCuS2", "space_group": "Pnma", "property": "point defect", "of": {"defect": "Y on Cu's site"}, "method": {"name": "HSE06 supercell at one k-point, with the atoms held where r²SCAN left them after a search in PBEsol, and corrected for its size", "program": "VASP 6.6.1, with our DFT code for the band gap and the permittivities, and pydefect 0.10.1 for the correction", "known_error": "This sort of defect wasn't checked systematically, but donors' levels deeper than 0.1 eV were 0.3 eV from measured ones on average, and anion vacancies' 0.5 eV."}, "notes": ["Charges from +2 to −4 were calculated, in a supercell of 64 atoms whose images lie 10.1 Å apart. There, at one mean-value k-point, away from Γ, VASP relaxed 28 defect structures with PBEsol, and then, with r²SCAN, the best at each charge that the defect held. A relaxation stops, often at its first step in the second functional, once it is predicted to gain under 4 meV more in the first or 8 meV in the second, and that gain is counted. One that runs out of steps may have up to 50 meV left. The size correction (after Kumagai and Oba) uses a static permittivity of 13.3 to 16.0 by axis.", "VASP then ran HSE06 on six of the defect's structures and on the perfect cell, with the atoms held. Those are the states that were stable in r²SCAN or might become so, and the hybrid hasn't tested any other charge. The valence-band top is the perfect cell's highest level, moved by r²SCAN's step from its k-point to the true top, and the gap of 2.7 eV is HSE06's by our DFT code.", "Each charge's spin was chosen in PBEsol, at a k-point that splits degenerate levels, so a higher one may be the true one. Only the nearest neighbours are listed, so longer bonds may be left out.", "The remaining notes are on the crystal's structure and ground state.", "r²SCAN puts Cu's and Ag's filled d levels too high, so such a compound's gap is typically 0.6 to 1.1 eV too narrow, and can close."], "caution": "Some of these results are doubtful; see the notes after them.", "values": {"host_band_gap_eV": 2.67, "stable_charges": [2, 1, 0, -1], "transition_levels": [{"charges": "+2/+1", "above_valence_band_eV": 1.94, "below_conduction_band_eV": 0.72}, {"charges": "+1/0", "above_valence_band_eV": 2.35, "below_conduction_band_eV": 0.32}, {"charges": "0/-1", "above_valence_band_eV": 2.47, "below_conduction_band_eV": 0.2}]}, "structure": {"cell": {"a": 13.454, "b": 3.946, "c": 6.245}, "sites": [["Y", "4c", 0.1345, 0.25, 0.0023], ["Cu", "4c", 0.4565, 0.25, 0.1218], ["S", "4c", 0.2979, 0.25, 0.2562], ["S", "4c", 0.4612, 0.25, 0.7461]], "relaxed_in": "r²SCAN", "starting_structure": "a measured one from the Crystallography Open Database"}, "ground_state": {"method": "r²SCAN", "program": "our DFT code", "energy_above_hull_meV_per_atom": 0, "magnetic_order": "none"}, "notes_on_the_results": {"notes": ["As the Fermi level rises through the gap, the defect's charge goes from +2 to +1, then 0, then −1. (+2/+1) lies 1.94 eV above the valence-band top and 0.72 eV below the conduction-band bottom. (+1/0) lies 2.35 eV above the valence-band top and 0.32 eV below the conduction-band bottom. (0/−1) lies 2.47 eV above the valence-band top and 0.20 eV below the conduction-band bottom.", "Counting from the valence-band top, the study from r²SCAN's energies, in the same gap, has (+2/+1) at 1.83 eV; (+1/0) unsettled at 2.53 eV; (0/−1) at 2.54 eV. That study's energy at a charge of +1 isn't plain r²SCAN's, whose self-interaction tends to spread a carrier. The trapped electron's energy is taken from its orbital, as calculated in the same structure without that carrier. Not all of that study's levels are settled.", "At a charge of +2, it has 4 S at 2.51 to 2.65 Å, where Cu had 4 S at 2.29 to 2.41 Å and 2 Cu at 2.75 Å (of which 2 Cu are now 3.07 Å away), and lies 0.6 Å off the site. At a charge of +1, with one unpaired electron and 50% of the atoms' spin on two Y, it has 4 S at 2.51 to 2.62 Å, where Cu had 4 S at 2.29 to 2.41 Å and 2 Cu at 2.75 Å (of which 2 Cu are now 3.18 Å away), and lies 0.3 Å off the site, and 2 Cu atoms have moved 0.7 to 0.8 Å away from the defect's site. At a charge of 0, with two unpaired electrons and 46% of the atoms' spin on two Y, it has 4 S at 2.53 to 2.62 Å, where Cu had 4 S at 2.29 to 2.41 Å and 2 Cu at 2.75 Å (of which 2 Cu are now 3.14 Å away), and lies 0.3 Å off the site. At a charge of −1, with three unpaired electrons and 59% of the atoms' spin on three Y, it has 4 S at 2.56 to 2.65 Å, where Cu had 4 S at 2.29 to 2.41 Å and 2 Cu at 2.75 Å (of which 2 Cu are now 3.22 Å away), and lies 0.3 Å off the site.", "With self-interaction taken out, the study in r²SCAN traps an electron 0.84 eV from the conduction-band bottom, at a charge of +1. Methods can differ by half an eV or more on such a carrier, even on one structure.", "The charge 0 is stable by only 0.06 eV, which is within this method's error, so it may not be stable at all. HSE06 often makes so wide a gap too narrow, by a few tenths of an eV or, in the widest, by over 2 eV, so levels may lie further from one edge or both than is given, and one just inside the true gap may be missed.", "Another form of this crystal is 1 meV per atom lower, so this one may be unstable to a distortion that this supercell can't hold."]}, "run_times": {"this_property": ["Our DFT code, r²SCAN single point (16 atoms, 30 k-points): 10 s on 4 vCPUs (AMD EPYC).", "Our DFT code, HSE06 single point with band energies (16 atoms, 30 k-points, bands at 4 k-points): 1.8 min on 16 vCPUs (AMD EPYC).", "Our DFT code, r²SCAN single point with band energies (16 atoms, 64 k-points, bands at 4 k-points): 16 s on 4 vCPUs (AMD EPYC).", "Our DFT code, r²SCAN DFPT Γ-point phonons, permittivity and Born charges with their ground state (16 atoms, 48 k-points, further k-points of its own for the field's response): 88 s on 16 vCPUs (AMD EPYC).", "pydefect, finite-size charge corrections, 41 runs: 2 to 7 s each on 4 vCPUs (AMD EPYC), summing to 2.0 min.", "Its runs, timed or not, include those on the perfect crystal, and the semilocal search for the defect's structures."]}}